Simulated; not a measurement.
{"property": "migration barrier of a dopant or an impurity", "host": "AlAs", "host_structure": "zinc-blende", "guest": "C", "defect": "interstitial C", "charge": 0, "unpaired_electrons": 2, "choice_of_charge": "A rough first look in r²SCAN tried the charges +4, +2, 0 and −2, and set aside +4, for which it had no lowest form that held its carriers. This one was taken as the lowest of the rest over part of the gap. It needn't be the stable one at a given Fermi level.", "definition": "The highest point of the lowest path that was found on which the guest can travel without end in at least one direction, counted from the defect's lowest form (a form is a relaxed local minimum), at a fixed charge and spin. As for diffusion in equilibrium, the path needn't pass through that form, though a guest that starts there has to get out of it first. The guest may take a host atom's site while that atom stays beside it (within 3.3 Å for the lowest form, unless the path has a lower one, and about 4.7 Å on the way, or 0.3 Å more in the larger cell). It leaves out the energy to form the defect, and any trapping at others.", "method": "Plane-wave PAW DFT in our DFT code, on the host's r²SCAN lattice, with the supercell fixed and all atoms free. Forms were relaxed from many starts and joined by climbing-image elastic bands, in r²SCAN at 420 eV, in 64 sites with 2×2×2 k-points. The search then went on from its low forms and hops in 216 sites with one mean-value k-point. In all it took 286 relaxations and 207 bands in r²SCAN. r²SCAN's barrier is from single points on the deciding structures, at 520 eV with 2×2×2 k-points. HSE06's adds to each of those the change from r²SCAN to HSE06 in the 64-site cell, where both relaxed the forms and the bands. HSE06 had no search of its own. The number of unpaired electrons was held, and a path on which it changes could be lower. There is no zero-point, thermal, spin–orbit or added dispersion term.", "known_errors": "Against measured barriers of interstitials, r²SCAN missed 13 in covalent semiconductors, mostly silicon, by 0.11 eV on average (at worst 0.75 too low); 5 of H, Li and He in TiO₂, SnO₂ and In₂O₃ by 0.42 eV on average (at worst 1.15 too low); and 10 loosely measured ones, most in nitrides, by 0.43 eV on average (at worst 1.15 too low). HSE06 did about as well. None was of a halogen or in HfO₂, ZrO₂ or Al₂O₃, and a measured barrier can include trapping or be along a harder direction. The search can miss a lower form or path. A second one, with other random starts and twice the effort, moved 3 of 97 barriers by over 0.1 eV. VASP, on the same structures, came within 0.02 eV of 18 r²SCAN barriers of closed-shell defects in hosts with a gap, on average, and 0.11 at worst.", "doubts": ["Some of these results are doubtful; see the notes after them."], "migration_barrier_eV": {"r2SCAN": 1.47, "HSE06": 1.53}, "r2SCAN_barrier_is_for_travel": "in all three dimensions", "directions": {"about": "These are r²SCAN's as relaxed, and those by extent count from form A. Directions and planes are in the conventional cell, and stand for their equivalents, which together may span more dimensions than one path does. All but the lowest had a lighter search, and so are upper bounds.", "r2SCAN_barriers_by_extent_of_travel_eV": {"in all three dimensions": 1.46}}, "path": {"about": "Structures and energies here are r²SCAN's as relaxed, before the final single points, and energies count from form A. A letter stands for all of a form's copies by symmetry, and a hop may be taken either way. Up to five of the lowest forms are listed, with those on the path. Other atoms than those named may lie well off their sites.", "forms": {"A": {"r2SCAN_energy_eV": 0.0, "is": "C between the sites. Nearest to the guest are 1 As at 1.85 Å and 2 Al at 1.94 to 1.95 Å."}, "B": {"r2SCAN_energy_eV": 0.46, "is": "C 0.8 Å from a site of As, with a displaced As atom 1.9 Å from it. Nearest to the guest are 1 As at 1.86 Å and 3 Al at 2.00 to 2.08 Å."}, "C": {"r2SCAN_energy_eV": 1.23, "is": "C on a site of As, with a displaced As atom 3.1 Å from it. Nearest to the guest are 4 Al at 1.98 to 2.03 Å."}, "D": {"r2SCAN_energy_eV": 1.32, "is": "C 1.0 Å from a site of Al, with a displaced Al atom 1.9 Å from it. Nearest to the guest are 1 Al at 1.89 Å and 2 As at 1.93 to 1.95 Å."}}, "hops": [{"hop": 1, "between": ["A", "B"], "largest_moves": "C by 0.9 Å and As by 0.8 Å", "r2SCAN_energies_along_it_eV": [0.0, 0.07, 0.35, 0.55, 0.47]}, {"hop": 2, "between": ["A", "A"], "largest_moves": "C by 2.5 Å", "r2SCAN_energies_along_it_eV": [0.0, 0.17, 0.67, 1.46, 0.67, 0.17, 0.0], "is_the_highest": true}], "a_sequence_of_hops_that_repeats": [1, 1, 2], "at_the_highest_saddle": "Nearest to the guest are 1 Al at 2.01 Å, 2 Al at 2.31 to 2.32 Å and 2 As at 2.35 Å.", "in_HSE06": "Its value is from another path than this one, which comes close in r²SCAN."}, "other_spins_with_energies_over_this_lowest_form": [{"unpaired_electrons": 0, "is_a_closed_shell": true, "lowest_form_eV": {"r2SCAN": 0.27, "HSE06": 0.12}, "top_of_its_path_eV": {"r2SCAN": 0.93, "HSE06": 0.8}}], "r2SCAN_as_relaxed_by_sites_in_the_supercell_eV": {"64": 1.41, "216": 1.46, "64, for the larger cell's form and saddle": 1.42}, "structures": {"about": "The cells are the host's r²SCAN ones. The atoms are those within 4.5 Å of the guest, in Å from it, as r²SCAN relaxed them. The saddle needn't lie beside the lowest form.", "space_group": "F-43m (216)", "conventional_cell_ang": [[5.678, 0.0, 0.0], [0.0, 5.678, 0.0], [0.0, 0.0, 5.678]], "supercell_ang": [[0.0, 0.0, 17.034], [17.034, 0.0, 0.0], [0.0, 17.034, 0.0]], "lowest_form": ["C 0.00 0.00 0.00", "As 1.85 -0.01 0.02", "Al -0.55 1.32 -1.32", "Al -0.55 -1.32 1.32", "As -1.83 -0.03 -2.90", "As -1.82 2.90 0.03", "As -1.82 -2.91 -0.03", "As -1.82 0.03 2.91", "Al 2.78 -1.57 -1.57", "Al 2.78 1.57 1.58", "Al -3.20 -1.45 -1.44", "Al -3.20 1.45 1.45", "As 1.05 2.71 -2.71", "As 1.05 -2.72 2.72", "As 1.10 -2.83 -2.83", "As 1.10 2.83 2.84", "Al -0.32 -1.41 -4.26"], "highest_saddle": ["C 0.00 0.00 0.00", "Al -0.71 1.74 0.71", "Al -0.57 -1.13 -1.94", "Al 1.94 -1.13 0.57", "As 0.68 0.24 2.24", "As -2.24 0.24 -0.68", "As 0.73 -2.81 -0.73", "As 0.71 3.15 -0.71", "Al 2.11 1.68 -2.11", "As 0.71 0.24 -3.52", "As 3.52 0.24 -0.71", "Al -0.77 -1.21 3.60", "Al -3.60 -1.21 0.77", "As -2.14 -2.62 2.14", "Al -0.74 -4.09 0.74", "As -2.16 3.09 2.16"]}, "notes_on_the_results": {"doubts": ["The search reached its limit of time before it had tried every likely hop, so a lower path is likelier than usual.", "If the spin changes on the way, to 0 unpaired electrons, the barrier in r²SCAN could be as low as 0.93 eV. The crossing between the spins wasn't calculated.", "If the spin changes on the way, to 0 unpaired electrons, the barrier in HSE06 could be as low as 0.80 eV. The crossing between the spins wasn't calculated."]}, "warnings_in_any_run_including_those_set_aside": {"cutoff_below_recommended": "The cutoff of 420 eV is below the recommended 500 eV.", "lost_moment": "An atom or the cell lost its initial magnetic moment.", "neb_electronic_states": "The barrier may be based on energies from two different electronic states.", "neb_end_point": "The first end point is at least 0.106 eV higher than another geometry on the same side of the energy maximum, so the barrier from this end point is underestimated.", "changed_spin": "The magnetic moment of an atom or the cell changed by 0.1 Bohr magnetons between two SCF runs.", "barrier_in_doubt": "The path is highest at an end point, so it has no barrier, to the accuracy of force_tolerance."}, "run_times": ["a first look at one charge, with several r²SCAN relaxations side by side, in our DFT code (65 atoms): 970 s on 16 vCPUs (AMD EPYC).", "a stretch of the search, which is many r²SCAN relaxations and elastic bands, in our DFT code, 27 runs (65 to 217 atoms): 4,021 to 9,690 s each on 16 vCPUs (AMD EPYC, Intel Xeon).", "r²SCAN single point, in our DFT code, 6 runs (65 atoms): 29 to 107 s each on 16 vCPUs (AMD EPYC, Intel Xeon).", "a stretch of the search, which is many r²SCAN relaxations and elastic bands, in our DFT code, 2 runs (217 atoms): 1,673 to 6,132 s each on 32 vCPUs (AMD EPYC).", "r²SCAN single point, at the higher cutoff and on the finer mesh, in our DFT code, 8 runs (217 atoms): 283 to 698 s each on 16 vCPUs (AMD EPYC, Intel Xeon).", "relaxations in r²SCAN and then in HSE06, in our DFT code, 3 runs (65 atoms): 171 to 547 s each on 16 vCPUs (AMD EPYC).", "elastic bands in r²SCAN and then in HSE06, with their ends' relaxations, in our DFT code, 2 runs (65 atoms): 1,038 to 2,557 s each on 32 vCPUs (AMD EPYC).", "HSE06 single point, in our DFT code, 2 runs (65 atoms): 294 to 384 s each on 16 vCPUs (AMD EPYC, Intel Xeon).", "elastic bands in r²SCAN and then in HSE06, with their ends' relaxations, in our DFT code, 3 runs (65 atoms): 910 to 2,333 s each on 16 vCPUs (AMD EPYC, Intel Xeon).", "r²SCAN single points that test a closed shell against spin-polarised states, in our DFT code (217 atoms): 663 s on 16 vCPUs (AMD EPYC).", "r²SCAN and HSE06 single points that test a closed shell against spin-polarised states, in our DFT code, 2 runs (65 atoms): 782 to 1,536 s each on 16 vCPUs (AMD EPYC, Intel Xeon)."]}